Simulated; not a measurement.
{"formula": "PdPt2Ag", "space_group": "R-3m", "property": "magnetic ground state among collinear orders", "method": {"name": "r²SCAN", "program": "dft", "known_error": "On metals with no moment on V to Ni or in an f shell in our tests, it told rightly whether a magnet has a net moment or is an antiferromagnet in 4 of 7, gave moments to 7 of 18 that have no magnetic order, and made weak magnets' moments several times too large. Its competing phases and elements may have used any of our builds. Put on one zero, their energies agreed within 0.13 meV per atom in nine of ten, but about one magnetic run in fifty ended in another state."}, "notes": ["The moments are spins alone, and a site's is that within a sphere whose radius is about 0.4 of its atom's shortest bond.", "The values with spin–orbit coupling rest on a further run, with no atom moved and the spins started along c. All the others leave it out.", "r²SCAN can give a metal moments that are too large, or that the real one lacks, and can choose the wrong order."], "caution": "Some of these results are doubtful; see the notes after them.", "values": {"magnetic_order": "ferromagnetic", "kind_of_order_is_decided_in_this_method": false, "net_moment_μB_per_formula_unit": 0.66, "magnetisation_T": 0.12, "site_moments_μB": {"Pd": 0.41, "Pt": 0.13}, "spin_polarisation_at_fermi_level_percent": -43, "with_spin_orbit": {"sizes_of_spin_moments_μB": {"Pd": 0.33}, "net_spin_moment_μB_per_formula_unit": 0.5}, "without_it_on_the_same_k_points": {"sizes_of_spin_moments_μB": {"Pd": 0.41}, "net_spin_moment_μB_per_formula_unit": 0.64}, "list_of_orders": [{"order": "parallel spins", "energy_meV_per_magnetic_atom": 0}, {"order": "spins opposed in all of the Pd–Pd pairs at 9.55 Å", "energy_meV_per_magnetic_atom": 3.6}, {"order": "no moments", "energy_meV_per_magnetic_atom": 30}]}, "structure": {"cell": {"a": 2.767, "c": 28.184}, "sites": [["Pd", "3a", 0, 0, 0], ["Pt", "6c", 0, 0, 0.2515], ["Ag", "3b", 0, 0, 0.5]], "relaxed_in": "r²SCAN", "starting_structure": "a calculated one from the Alexandria database"}, "ground_state": {"method": "r²SCAN", "program": "dft", "energy_above_hull_meV_per_atom": 15}, "notes_on_the_results": {"notes": ["By their coarse meshes of k-points, the list's energies can be several meV off.", "The polarisation is averaged over about 0.1 eV, and is negative since it favours the minority spin.", "The magnetic order is undecided, since the lowest states are too close to rank with confidence. One of them has opposed spins and no net moment, and the values are for another.", "This is the lowest state found from six collinear starts. The list's distances and energies, per Pd, are from rougher runs with fewer k-points, on the structure relaxed from parallel spins. With the full k-points, and relaxed only where that promised a gain, the best other state lies 2.5 meV per Pd higher."]}}